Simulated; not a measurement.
{"material": "P4/mcc TaTe₄(100) on P-6m2 MoP(10-10)", "family": "joints between two conductors", "design": {"substrate": "MoP", "film": "TaTe4", "fit": 1}, "method": "One abrupt interface between two stoichiometric slabs in vacuum, at 0 K, with the film strained to the substrate. Indices are on the axes of each space group's standard setting. Each crystal was relaxed beforehand in r²SCAN+rVV10 in VASP. The learned potential PET-MAD ranked its faces and endings, and with D3 chose the arrangement, and but for magnetic metals and some other magnets set the film's thinning and inner displacements and each slab's far face, which DFT holds as they are. r²SCAN+rVV10 in our DFT code (PAW, 480 eV, dipole correction) relaxed up to 6 Å on each side of the interface, and the same atoms of each slab alone, for up to three pairs of endings. The values are those of the pair with the highest work of separation less the cost of its two cuts, which is the potential's less what the bare slabs gain in DFT.", "check_against_measurements": {"summary": "The works were compared with published values for 30 pairs. The 6 pairs of solid elements, whose values rest on estimated surface energies, were 0.27 J/m² off (root mean square), but the 24 of a metal on a carbide, nitride or boride, mostly measured as liquid drops and then raised by 28% (the median by which the solid metals' calculated surface energies exceed their liquids' measured surface tensions), were 1.3 J/m² too high on average, and their differences hardly beat predicting none (1.15 against 1.26 J/m²). The work functions of 41 faces, nearly all of elements, were 0.31 eV off, and 0.11 eV too low on average. Works between other compounds, and the distance, are unchecked. About a fifth of the library was added after this comparison: most of its magnets, ordered alloys and semimetals, every crystal of over 24 atoms, and those with Pr, Nd or a noble gas.", "properties": {"work of separation": {"bar": "missed, with an error in a change of 1.18 J/m², against a bar of 0.45 and 1.44 for predicting no change", "least_change_taken_as_resolved": "1.45 J/m²"}, "contact potential": {"bar": "missed, with an error in a change of 0.41 eV, against a bar of 0.30 and 0.82 for predicting no change", "least_change_taken_as_resolved": "0.45 eV"}}}, "warnings": ["Nothing tests how far the two crystals would react in time, or whether this interface could be grown. Other faces, endings or oxygen contents can give very different values."], "substrate": {"formula": "MoP", "space_group": "P-6m2", "lattice_lengths_A": [3.229, 3.229, 3.18], "face": "(10-10)", "cells_in_the_ending": 1, "outer_planes_before_relaxing": "P, Mo at 0.9 Å, P at 2.8 Å", "on_the_relaxed_bare_face": "each element's outermost atom lies at a depth of 0.0 Å for P and 1.0 Å for Mo", "bare_work_function_eV": 5.4}, "film": {"formula": "TaTe4", "space_group": "P4/mcc", "lattice_lengths_A": [6.552, 6.552, 6.866], "face": "(100)", "cells_in_the_ending": 1, "outer_planes_before_relaxing": "Te₂, Te₂ at 1.2 Å, Ta₂ at 2.1 Å", "on_the_relaxed_bare_face": "each element's outermost atom lies at a depth of 0.0 Å for Te and 2.2 Å for Ta", "note": "The lattice lengths are the unstrained crystal's, and the bare levels the strained film's.", "bare_work_function_eV": 4.8}, "fit": "2 cells of TaTe₄(100) on 9 of MoP(10-10), with [01-1] along [0001], in 92.4 Å² and 130 atoms; the film is strained by +3.9% and −1.1% in the plane and −0.7% along its normal", "values": {"work_of_separation_J_per_m2": 0.54, "shortest_distance_across_A": 2.68, "contact_potential_eV": -0.6}, "standard_errors": {}, "definitions": {"work_of_separation_J_per_m2": "The energy to part the interface into two relaxed slabs, with the film still strained.", "shortest_distance_across_A": "The shortest distance between an atom of the substrate and one of the film.", "contact_potential_eV": "The film's work function less the substrate's, on the bare faces that join."}, "search": ["the learned potential PET-MAD, with D3's dispersion, relaxed 32 placings, and has a work of separation of 0.81 J/m² for this one", "MoP ends, before relaxing and in one cell of its face, in P, Mo at 0.9 Å, P at 2.8 Å", "TaTe₄ ends, before relaxing and in one cell of its face, in Te₂, Te₂ at 1.2 Å, Ta₂ at 2.1 Å"], "other_endings": [], "bonding": "shortest distance across 2.68 Å (Te–P, the film's atom first); contacts within 1.17 times their covalent radii and 0.7 Å of both atoms' shortest: Te–P 4.3 per nm² at 2.68–2.77 Å, Te–Mo 2.2 per nm² at 3.32–3.34 Å", "structure": {"cell_A": [[9.54, 0.0, 0.0], [0.0, 9.688, 0.0], [0.0, 0.0, 38.4]], "symbols": "Mo P Mo P Mo P Mo P Mo P Mo P Mo P Mo P Mo P Mo P Mo P Mo P Mo P Mo P Mo P Mo P Mo P Mo P Mo P Mo P Mo P Mo P Mo P Mo P Mo P Mo P Mo P Mo P Mo P Mo P Mo P Mo P Mo P Mo P Mo P Mo P Mo P Mo P Mo P Mo P Mo P Mo P Mo P Mo P Mo P Te Te Te Te Ta Ta Te Te Te Te Te Te Te Te Ta Ta Te Te Te Te Te Te Te Te Ta Ta Te Te Te Te Te Te Te Te Ta Ta Te Te Te Te", "substrate_atoms": 90, "positions_from_the_learned_potential_A": [[9.54, 3.23, 6.78], [1.59, 1.61, 7.49], [9.54, 1.61, 9.39], [1.59, 0.0, 10.32], [0.0, 3.23, 12.18], [1.59, 1.61, 13.11], [9.54, 1.62, 14.97], [1.59, 0.0, 15.89], [0.01, 9.65, 17.72], [1.61, 1.65, 18.69], [9.54, 6.46, 6.78], [1.59, 4.84, 7.49], [9.54, 4.84, 9.39], [1.59, 3.23, 10.32], [0.0, 6.46, 12.18], [1.59, 4.84, 13.11], [9.54, 4.84, 14.96], [1.59, 3.23, 15.9], [9.53, 3.24, 17.69], [1.59, 4.85, 18.77], [9.54, 9.69, 6.78], [1.59, 8.07, 7.49], [9.54, 8.07, 9.39], [1.59, 6.46, 10.32], [0.0, 9.69, 12.18], [1.59, 8.07, 13.11], [0.0, 8.07, 14.96], [1.58, 6.45, 15.87], [9.52, 6.45, 17.67], [1.62, 8.04, 18.7], [3.18, 3.23, 6.78], [4.77, 1.61, 7.49], [3.18, 1.61, 9.39], [4.77, 0.0, 10.32], [3.18, 3.23, 12.18], [4.77, 1.61, 13.11], [3.18, 1.62, 14.97], [4.76, 9.68, 15.9], [3.17, 9.67, 17.71], [4.73, 1.57, 18.68], [3.18, 6.46, 6.78], [4.77, 4.84, 7.49], [3.18, 4.84, 9.39], [4.77, 3.23, 10.32], [3.18, 6.46, 12.18], [4.77, 4.84, 13.11], [3.19, 4.84, 14.96], [4.78, 3.23, 15.9], [3.19, 3.24, 17.71], [4.72, 4.88, 18.7], [3.18, 9.69, 6.78], [4.77, 8.07, 7.49], [3.18, 8.07, 9.39], [4.77, 6.46, 10.32], [3.18, 9.69, 12.18], [4.77, 8.07, 13.11], [3.18, 8.07, 14.96], [4.78, 6.47, 15.88], [3.18, 6.46, 17.66], [4.76, 8.06, 18.76], [6.36, 3.23, 6.78], [7.95, 1.61, 7.49], [6.36, 1.61, 9.39], [7.95, 0.0, 10.32], [6.36, 3.23, 12.18], [7.95, 1.61, 13.11], [6.36, 1.61, 14.97], [7.96, 9.68, 15.9], [6.37, 9.67, 17.7], [7.96, 1.6, 18.64], [6.36, 6.46, 6.78], [7.95, 4.84, 7.49], [6.36, 4.84, 9.39], [7.95, 3.23, 10.32], [6.36, 6.46, 12.18], [7.95, 4.84, 13.11], [6.36, 4.84, 14.97], [7.94, 3.24, 15.91], [6.35, 3.25, 17.75], [7.97, 4.87, 18.74], [6.36, 9.69, 6.78], [7.95, 8.07, 7.49], [6.36, 8.07, 9.39], [7.95, 6.46, 10.32], [6.36, 9.69, 12.18], [7.95, 8.07, 13.11], [6.36, 8.08, 14.96], [7.95, 6.46, 15.88], [6.37, 6.46, 17.68], [7.93, 8.05, 18.74], [2.34, 8.12, 31.62], [8.66, 0.02, 31.62], [5.2, 1.37, 30.51], [5.8, 6.77, 30.51], [0.73, 8.91, 29.41], [7.89, 1.65, 29.41], [3.48, 9.25, 28.57], [7.52, 8.58, 28.58], [5.96, 2.14, 27.31], [5.04, 6.01, 27.31], [2.65, 8.4, 25.26], [8.41, 9.46, 25.21], [5.15, 1.28, 23.96], [5.85, 6.79, 23.93], [0.78, 8.95, 23.13], [7.89, 1.66, 23.1], [3.45, 9.21, 22.11], [7.65, 8.72, 21.98], [6.15, 2.41, 20.89], [5.05, 5.98, 21.09], [7.11, 3.28, 31.62], [3.89, 4.86, 31.62], [0.43, 6.22, 30.51], [1.03, 1.93, 30.51], [5.5, 4.07, 29.41], [3.12, 6.5, 29.41], [8.25, 4.41, 28.57], [2.75, 3.74, 28.58], [1.19, 6.98, 27.31], [0.27, 1.16, 27.31], [7.35, 3.54, 25.21], [3.58, 4.59, 25.26], [0.37, 6.21, 23.94], [1.08, 2.02, 23.98], [5.45, 4.05, 23.12], [3.12, 6.49, 23.13], [8.15, 4.29, 22.0], [2.76, 3.78, 22.12], [1.21, 7.03, 21.09], [0.09, 0.91, 20.91]], "relaxed_positions_A": [[9.54, 3.23, 6.78], [1.59, 1.61, 7.49], [9.54, 1.61, 9.39], [1.59, 0.0, 10.32], [0.0, 3.23, 12.18], [1.59, 1.61, 13.11], [9.54, 1.62, 14.97], [1.58, 0.0, 15.91], [-0.0, 9.64, 17.75], [1.64, 1.64, 18.74], [9.54, 6.46, 6.78], [1.59, 4.84, 7.49], [9.54, 4.84, 9.39], [1.59, 3.23, 10.32], [0.0, 6.46, 12.18], [1.59, 4.84, 13.11], [9.54, 4.84, 14.96], [1.58, 3.23, 15.89], [9.54, 3.23, 17.74], [1.58, 4.85, 18.78], [9.54, 9.69, 6.78], [1.59, 8.07, 7.49], [9.54, 8.07, 9.39], [1.59, 6.46, 10.32], [0.0, 9.69, 12.18], [1.59, 8.07, 13.11], [-0.0, 8.08, 14.97], [1.58, 6.45, 15.89], [9.53, 6.46, 17.69], [1.63, 8.05, 18.77], [3.18, 3.23, 6.78], [4.77, 1.61, 7.49], [3.18, 1.61, 9.39], [4.77, 0.0, 10.32], [3.18, 3.23, 12.18], [4.77, 1.61, 13.11], [3.18, 1.62, 14.97], [4.78, 9.69, 15.89], [3.17, 9.68, 17.71], [4.71, 1.59, 18.74], [3.18, 6.46, 6.78], [4.77, 4.84, 7.49], [3.18, 4.84, 9.39], [4.77, 3.23, 10.32], [3.18, 6.46, 12.18], [4.77, 4.84, 13.11], [3.18, 4.84, 14.97], [4.78, 3.23, 15.92], [3.18, 3.24, 17.71], [4.72, 4.87, 18.77], [3.18, 9.69, 6.78], [4.77, 8.07, 7.49], [3.18, 8.07, 9.39], [4.77, 6.46, 10.32], [3.18, 9.69, 12.18], [4.77, 8.07, 13.11], [3.18, 8.08, 14.97], [4.77, 6.47, 15.89], [3.18, 6.46, 17.7], [4.77, 8.07, 18.78], [6.36, 3.23, 6.78], [7.95, 1.61, 7.49], [6.36, 1.61, 9.39], [7.95, 0.0, 10.32], [6.36, 3.23, 12.18], [7.95, 1.61, 13.11], [6.36, 1.61, 14.97], [7.95, 9.68, 15.92], [6.36, 9.69, 17.74], [7.95, 1.61, 18.71], [6.36, 6.46, 6.78], [7.95, 4.84, 7.49], [6.36, 4.84, 9.39], [7.95, 3.23, 10.32], [6.36, 6.46, 12.18], [7.95, 4.84, 13.11], [6.36, 4.84, 14.97], [7.95, 3.23, 15.93], [6.36, 3.28, 17.76], [7.99, 4.87, 18.76], [6.36, 9.69, 6.78], [7.95, 8.07, 7.49], [6.36, 8.07, 9.39], [7.95, 6.46, 10.32], [6.36, 9.69, 12.18], [7.95, 8.07, 13.11], [6.36, 8.08, 14.96], [7.95, 6.46, 15.89], [6.37, 6.46, 17.69], [7.91, 8.05, 18.76], [2.36, 8.11, 31.8], [8.68, 0.01, 31.8], [5.22, 1.37, 30.69], [5.82, 6.76, 30.69], [0.75, 8.91, 29.59], [7.91, 1.64, 29.59], [3.5, 9.25, 28.75], [7.53, 8.57, 28.76], [5.98, 2.13, 27.49], [5.06, 6.0, 27.49], [2.67, 8.36, 25.38], [8.47, 9.46, 25.34], [5.19, 1.29, 24.1], [5.88, 6.79, 23.98], [0.83, 8.93, 23.24], [7.89, 1.66, 23.23], [3.49, 9.24, 22.27], [7.69, 8.78, 22.12], [6.13, 2.43, 20.96], [5.09, 6.01, 21.19], [7.13, 3.27, 31.8], [3.91, 4.86, 31.8], [0.45, 6.21, 30.69], [1.05, 1.92, 30.69], [5.52, 4.06, 29.59], [3.14, 6.49, 29.59], [8.27, 4.4, 28.75], [2.76, 3.73, 28.76], [1.21, 6.98, 27.49], [0.29, 1.16, 27.49], [7.33, 3.53, 25.35], [3.59, 4.61, 25.38], [0.38, 6.19, 23.98], [1.07, 2.0, 24.1], [5.44, 4.05, 23.25], [3.14, 6.48, 23.24], [8.13, 4.23, 22.13], [2.78, 3.73, 22.27], [1.19, 6.97, 21.19], [0.15, 0.87, 20.96]], "largest_force_eV_per_A": 0.064}, "run_times": ["structure search with the learned potential PET-MAD and D3 (130 atoms): 223 s on 16 vCPUs (AMD EPYC).", "r²SCAN+rVV10 relaxation of a slab in our DFT code, 3 runs (40 to 130 atoms): 26 to 213 s each on 16 vCPUs (AMD EPYC, Intel Xeon).", "r²SCAN+rVV10 single point of a slab in our DFT code, 3 runs (40 to 130 atoms): 71 to 226 s each on 16 vCPUs (AMD EPYC, Intel Xeon)."]}